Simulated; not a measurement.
{"formula": "BaMnCoAs2", "space_group": "I-4m2", "property": "plasma frequency and Fermi velocity", "method": {"name": "r²SCAN", "program": "The DFT code and BoltzTraP2 26.3.1", "known_error": "In our tests on 28 metals, its plasma frequencies missed the measured ones by 13% in the median and were mostly too high, most of all in the magnets Fe and FeSn, at 1.7 and 2.6 times the measured."}, "notes": ["BoltzTraP2 interpolated the bands from 238 irreducible k-points. The sums over the Fermi surface are at 300 K, without spin–orbit coupling, averaged over magnetic domains. The plasma frequency is Drude's, unscreened. All electrons are taken to have one mean free path λ, which isn't calculated. Correlations that make electrons heavier are left out.", "These are the figures of the magnetic order that is given, and can change much with that order.", "The remaining notes are on the crystal's structure and ground state.", "r²SCAN puts the magnetic metals Cr, Fe and Co too low in energy beside many of their compounds, so one that has been made can seem unstable, most of all where that element is among its competing phases.", "r²SCAN can give a metal moments that are too large, or that the real one lacks, and can choose the wrong order."], "caution": "Some of these results are doubtful; see the notes after them.", "values": {"plasma_frequency_eV": 0.88, "rms_fermi_velocity_1e5_m_per_s": 2.17, "resistivity_times_mean_free_path_1e-16_ohm_m2": 156, "lowest_plasma_frequency_eV": 0.83, "highest_plasma_frequency_eV": 0.98, "resistivity_times_mean_free_path_along_best_axis_1e-16_ohm_m2": 148, "resistivity_times_mean_free_path_along_worst_axis_1e-16_ohm_m2": 174}, "structure": {"cell": {"a": 4.069, "c": 13.275}, "sites": [["Ba", "2a", 0, 0, 0], ["Mn", "2c", 0, 0.5, 0.25], ["Co", "2d", 0, 0.5, 0.75], ["As", "4e", 0, 0, 0.3559]], "relaxed_in": "r²SCAN", "starting_structure": "a calculated one from the Open Quantum Materials Database"}, "ground_state": {"method": "r²SCAN", "program": "dft", "energy_above_hull_meV_per_atom": 41, "magnetic_order": "antiferromagnetic"}, "notes_on_the_results": {"notes": ["The plasma frequency is 0.83 eV in the ab plane and 0.98 along c, with a root mean square of 0.88. On their own k-mesh, these sums have 0.14 states per eV and atom at the Fermi level.", "The resistivity times λ is 148 × 10⁻¹⁶ Ω m² in the ab plane and 174 along c, with a harmonic mean of 156.", "In this method it has few carriers, whose number rests on a slight overlap of the bands, so these figures are only rough.", "The remaining notes are on the crystal's structure and ground state.", "In its magnetic order, a distortion strains the crystal by up to 1.0% and shifts atoms by up to 0.08 Å, which is averaged out in the structure that is given."]}, "run_times": {"this_property": ["r²SCAN single point with band energies, 5 runs (20 atoms, 288 k-points, spin-polarised): from 68 s (bands at 42 k-points) to 3.5 min (bands at 320 k-points) on 16 vCPUs (AMD EPYC), summing to 12 min.", "BoltzTraP2, band interpolation and Boltzmann transport, 3 runs (20 atoms, 12 bands): from 3 s (42 irreducible k-points) to 3 s (238 irreducible k-points) on 4 vCPUs (Intel Xeon), summing to 9 s.", "Together these used 3.2 vCPU-hours."]}}